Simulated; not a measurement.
{"formula": "C24H18N4", "space_group": "P-1", "property": "electric field gradients and quadrupole couplings", "method": {"name": "r²SCAN+rVV10", "program": "dft", "known_error": "In our tests on 74 crystals, 83 quadrupole couplings of various elements lay typically 10% from the measured ones, and within 25% four times in five, though small ones can be far off."}, "notes": ["The gradients are for atoms at rest. Vzz is the tensor's principal value of largest size. A coupling is the size of eQVzz/h, for the isotope's tabulated quadrupole moment Q (Stone, IAEA, INDC(NDS)-0833, 2021). A site's number counts its element's sites in the structure's order.", "Our tests had no ²H, and no ¹⁴N in a molecule. Where water or a CH₃, NH₃ or NH₄ group turns, a measured coupling is an average, and can be far smaller.", "The remaining notes are on the crystal's structure and ground state.", "In a crystal of molecules, the gap in r²SCAN+rVV10 was typically 35 to 45% narrower than by G₀W₀ in our tests."], "values": {"sites": {"C1": {"Vzz_1e21_V_per_m2": 3.11, "asymmetry": 0.15}, "C2": {"Vzz_1e21_V_per_m2": 2.95, "asymmetry": 0.14}, "C3": {"Vzz_1e21_V_per_m2": 3.34, "asymmetry": 0.15}, "C4": {"Vzz_1e21_V_per_m2": 2.42, "asymmetry": 0.54}, "C5": {"Vzz_1e21_V_per_m2": 2.96, "asymmetry": 0.12}, "C6": {"Vzz_1e21_V_per_m2": 3.28, "asymmetry": 0.07}, "C7": {"Vzz_1e21_V_per_m2": 2.87, "asymmetry": 0.51}, "C8": {"Vzz_1e21_V_per_m2": 2.72, "asymmetry": 0.16}, "C9": {"Vzz_1e21_V_per_m2": 3.03, "asymmetry": 0.34}, "C10": {"Vzz_1e21_V_per_m2": 3.03, "asymmetry": 0.12}, "C11": {"Vzz_1e21_V_per_m2": 3.09, "asymmetry": 0.56}, "C12": {"Vzz_1e21_V_per_m2": 3.14, "asymmetry": 0.37}, "H1": {"Vzz_1e21_V_per_m2": 2.91, "asymmetry": 0.05, "isotope": "2H", "quadrupole_coupling_size_MHz": 0.201, "highest_NQR_line_MHz": 0.153}, "H2": {"Vzz_1e21_V_per_m2": 2.87, "asymmetry": 0.05, "isotope": "2H", "quadrupole_coupling_size_MHz": 0.199, "highest_NQR_line_MHz": 0.152}, "H3": {"Vzz_1e21_V_per_m2": 2.8, "asymmetry": 0.07, "isotope": "2H", "quadrupole_coupling_size_MHz": 0.193, "highest_NQR_line_MHz": 0.148}, "H4": {"Vzz_1e21_V_per_m2": 2.86, "asymmetry": 0.07, "isotope": "2H", "quadrupole_coupling_size_MHz": 0.197, "highest_NQR_line_MHz": 0.151}, "H5": {"Vzz_1e21_V_per_m2": 2.66, "asymmetry": 0.06, "isotope": "2H", "quadrupole_coupling_size_MHz": 0.184, "highest_NQR_line_MHz": 0.141}, "H6": {"Vzz_1e21_V_per_m2": 2.86, "asymmetry": 0.06, "isotope": "2H", "quadrupole_coupling_size_MHz": 0.198, "highest_NQR_line_MHz": 0.152}, "H7": {"Vzz_1e21_V_per_m2": 2.89, "asymmetry": 0.07, "isotope": "2H", "quadrupole_coupling_size_MHz": 0.2, "highest_NQR_line_MHz": 0.153}, "H8": {"Vzz_1e21_V_per_m2": 2.78, "asymmetry": 0.07, "isotope": "2H", "quadrupole_coupling_size_MHz": 0.192, "highest_NQR_line_MHz": 0.148}, "H9": {"Vzz_1e21_V_per_m2": 2.87, "asymmetry": 0.07, "isotope": "2H", "quadrupole_coupling_size_MHz": 0.199, "highest_NQR_line_MHz": 0.152}, "N1": {"Vzz_1e21_V_per_m2": -9.79, "asymmetry": 0.33, "Vzz_axis": "at 59° to its shortest bond (to C)", "isotope": "14N", "quadrupole_coupling_size_MHz": 4.84, "highest_NQR_line_MHz": 4.03}, "N2": {"Vzz_1e21_V_per_m2": -9.91, "asymmetry": 0.15, "Vzz_axis": "at 45° to its shortest bond (to C)", "isotope": "14N", "quadrupole_coupling_size_MHz": 4.9, "highest_NQR_line_MHz": 3.86}}}, "structure": {"cell": {"a": 6.087, "b": 6.957, "c": 10.26, "alpha": 90.67, "beta": 91.97, "gamma": 94.43}, "sites": [["C", "2i", 0.0186, 0.2476, 0.4595], ["C", "2i", 0.0722, 0.4272, 0.2209], ["C", "2i", 0.1104, 0.7012, 0.762], ["C", "2i", 0.1394, 0.7911, 0.6417], ["C", "2i", 0.2028, 0.3727, 0.4407], ["C", "2i", 0.2297, 0.464, 0.3216], ["C", "2i", 0.284, 0.8745, 0.1041], ["C", "2i", 0.3052, 0.1694, 0.7968], ["C", "2i", 0.3355, 0.9224, 0.6217], ["C", "2i", 0.3573, 0.983, 0.2135], ["C", "2i", 0.397, 0.2763, 0.9031], ["C", "2i", 0.4307, 0.0376, 0.7359], ["H", "2i", 0.0071, 0.8225, 0.4481], ["H", "2i", 0.0934, 0.4985, 0.1282], ["H", "2i", 0.121, 0.891, 0.0606], ["H", "2i", 0.1396, 0.1918, 0.7609], ["H", "2i", 0.2328, 0.7274, 0.841], ["H", "2i", 0.2535, 0.0835, 0.2574], ["H", "2i", 0.3251, 0.4, 0.5194], ["H", "2i", 0.3064, 0.3852, 0.9497], ["H", "2i", 0.3721, 0.5642, 0.3075], ["N", "2i", 0.4014, 0.7454, 0.0464], ["N", "2i", 0.4108, 0.9334, 0.5054]], "relaxed_in": "r²SCAN+rVV10", "starting_structure": "a measured one from the Crystallography Open Database"}, "ground_state": {"method": "r²SCAN+rVV10", "program": "dft", "energy_above_hull_meV_per_atom": 236, "magnetic_order": "none"}, "notes_on_the_results": {"notes": ["By Löwdin's projections, N1's p orbital along the axis of Vzz holds 1.62 electrons, and the two across it 1.14 each on average; N2's p orbital along the axis of Vzz holds 1.55 electrons, and the two across it 1.09 each on average. These counts move charge from anions to cations, so they compare only between sites with like neighbours, and to about 0.03 electron. In our tests such counts followed large changes of a gradient, but not always those of about 10%.", "The remaining notes are on the crystal's structure and ground state.", "Its volume ends 7% smaller than in the measured structure from which it began. The calculation leaves out thermal and zero-point expansion."]}, "run_times": {"this_property": ["r²SCAN+rVV10 single point with electric field gradients (46 atoms, 90 k-points): 14 s on 16 vCPUs (AMD EPYC).", "r²SCAN+rVV10 single point (46 atoms, 90 k-points): 24 s on 16 vCPUs (AMD EPYC).", "Together these used 10 vCPU-minutes."]}}